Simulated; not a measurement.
{"formula": "Y4CTe3", "space_group": "Cmmm", "property": "orbital make-up of the electronic states", "method": {"name": "r²SCAN+rVV10, with Löwdin's projections of the states", "program": "our DFT code", "known_error": "In our tests on 61 crystals, our DFT code and VASP agreed within 0.05 eV on a centre and 1 point on a share nine times in ten, but another choice of orbitals often changes a share by 10 to 60% of itself, and typically moves a centre by 0.1 eV, or by 0.3 for an early metal's d and 0.7 for a metal's p."}, "notes": ["Our DFT code projects the states on free atoms' orbitals, made orthogonal by Löwdin's method, and our own script averages over energy, so counts and shares are approximate.", "A shell's centre is the mean energy of the middle 80% of its filled states, over all its element's atoms, and its marks are the means around their 10% and 90% points. Its count includes its share of the bonds, so a formally empty shell has one too.", "Energies are from the Fermi level, and states are counted down to −17 eV. A shell may have gaps between its marks, so its centre is a mean and needn't be a level. Weight in a distant band can pull a mark far out, and the centre too.", "Densities of states are of both spins, and are converged to about 5%, except beside narrow peaks and in dips. Those at the Fermi level are averaged over about 0.1 eV, so beside a steep edge they take in its tail.", "The rest of the states lies in shells that aren't named, such as most elements' outer s, or in no orbital, as between the atoms. Most metals' empty p shells aren't projected on, so their neighbours' counts and shares take in part of that weight.", "The d shell of Y is wide enough to take in part of the neighbours' states, so its weight in the filled states and at the Fermi level can be too high.", "These states are calculated without spin–orbit coupling, which would split Te 5p."], "structure": {"cell": {"a": 8.534, "b": 11.957, "c": 4.068}, "sites": [["Y", "4g", 0.3006, 0, 0], ["Y", "4j", 0, 0.2915, 0.5], ["C", "2c", 0.5, 0, 0.5], ["Te", "2d", 0, 0, 0.5], ["Te", "4e", 0.25, 0.25, 0]], "relaxed_in": "r²SCAN+rVV10", "starting_structure": "a calculated one from the Alexandria database"}, "values": {"filled_shells": {"Y 4d": {"electrons_per_atom": 2.1, "centre_eV": null, "lower_mark_eV": null, "upper_mark_eV": -0.4}, "C 2p": {"electrons_per_atom": 3.4, "centre_eV": -2.26, "lower_mark_eV": -3.0, "upper_mark_eV": -1.9}, "Te 5s": {"electrons_per_atom": 1.6, "centre_eV": -12.23, "lower_mark_eV": -13.0, "upper_mark_eV": -11.0}, "Te 5p": {"electrons_per_atom": 4.5, "centre_eV": -3.86, "lower_mark_eV": null, "upper_mark_eV": -2.1}}, "states_at_the_fermi_level_per_eV_per_atom": 0.32, "mean_states_per_eV_per_atom_in_ranges_from_the_fermi_level": {"−1.5 to 0 eV": 0.19, "−0.3 to 0 eV": 0.36, "0 to 0.3 eV": 0.27, "0 to 1.5 eV": 0.48}, "shares_at_the_fermi_level_percent": {"Y 4d": 84, "Te 5p": 9, "C 2p": 2, "the rest": 5}, "states_at_the_fermi_level_per_eV_per_atom_of_its_element": {"Y 4d": 0.54, "C 2p": 0.061, "Te 5s": 0.004, "Te 5p": 0.076}}, "ground_state": {"method": "r²SCAN+rVV10", "program": "our DFT code", "energy_above_hull_meV_per_atom": 33, "magnetic_order": "none"}, "notes_on_the_results": {"notes": ["Part of Y 4d lies far down, among the s bands, which pull its lower mark down to −9.0 eV, and can pull its centre too, which comes out at −3.16 eV, so neither is given as a value.", "Part of Te 5p lies far down, among the s bands, which pull its lower mark down to −5.3 eV, so that isn't given as a value.", "Within 1.5 eV of the Fermi level the density of states, per eV and atom and averaged over about 0.1 eV, is highest (0.87) at the upper end of that range. Within 1.5 eV of the Fermi level it is lowest (0.040) at −1.05 eV."]}, "run_times": {"this_property": ["Our DFT code, r²SCAN+rVV10 single point with density of states (8 atoms, 225 k-points, 1,600-point k-mesh for the density of states): 20 s on 16 vCPUs (AMD EPYC)."]}}